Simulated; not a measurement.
{"formula": "Cr3FeB2", "space_group": "Fmm2", "property": "magnetic ground state among collinear orders", "method": {"name": "r²SCAN", "program": "dft", "known_error": "On metals of V to Ni other than oxides and halides in our tests, it told rightly whether a magnet has a net moment or is an antiferromagnet in 82 of 96, made strong magnets' net moments 14% too large on average, and gave moments to 13 of 22 that have no magnetic order. Its competing phases and elements may have used any of our builds. Put on one zero, their energies agreed within 0.13 meV per atom in nine of ten, but about one magnetic run in fifty ended in another state."}, "notes": ["The moments are spins alone, and a site's is that within a sphere whose radius is about 0.4 of its atom's shortest bond.", "A label such as Cr1 counts that element's sites, in the structure's order.", "Moments that are too large can reverse the polarisation's sign, as they do in iron.", "r²SCAN puts the magnetic metals Cr, Fe and Co too low in energy beside many of their compounds, so one that has been made can seem unstable, most of all where that element is among its competing phases.", "In our tests r²SCAN made most magnetic metals' net moments too large, a few by over half. A weak moment can be several times too large, and even a large one may not be real."], "caution": "Some of these results are doubtful; see the notes after them.", "values": {"magnetic_order": "ferrimagnetic", "kind_of_order_is_decided_in_this_method": true, "net_moment_μB_per_formula_unit": 1.28, "magnetisation_T": 0.27, "site_moments_μB": {"Cr1": -0.88, "Cr2": 0.16, "Fe": 2.0}, "spin_polarisation_at_fermi_level_percent": -29, "list_of_orders": [{"order": "the ground state's order (spins opposed in all of the Cr1–Fe pairs at 2.42 Å, all at 2.43 Å and all at 3.79 Å)", "energy_meV_per_magnetic_atom": 0}, {"order": "spins opposed in all of the Cr1–Fe pairs at 2.42 Å, none at 2.43 Å and none at 3.79 Å (0.7 μB on Cr)", "energy_meV_per_magnetic_atom": 18.6}, {"order": "spins opposed in all of the Cr1–Fe pairs at 2.42 Å, none at 2.43 Å and all at 3.79 Å (0.6 μB on Cr)", "energy_meV_per_magnetic_atom": 20}, {"order": "spins opposed in all of the Cr1–Fe pairs at 2.42 Å, all at 2.43 Å and none at 3.79 Å (0.7 μB on Cr)", "energy_meV_per_magnetic_atom": 47}]}, "structure": {"cell": {"a": 4.229, "b": 7.195, "c": 7.239}, "sites": [["Cr", "4a", 0, 0, 0], ["Cr", "8c", 0, 0.1614, 0.3334], ["Fe", "4a", 0, 0, 0.6661], ["B", "8b", 0.25, 0.25, 0.0838]], "relaxed_in": "r²SCAN", "starting_structure": "a calculated one from the Open Quantum Materials Database"}, "ground_state": {"method": "r²SCAN", "program": "dft", "energy_above_hull_meV_per_atom": 98}, "notes_on_the_results": {"notes": ["By their coarse meshes of k-points, the list's energies can be several meV off.", "The polarisation is averaged over about 0.1 eV, and is negative since it favours the minority spin.", "Spins are opposed in all of the Cr1–Fe pairs at 2.42 Å and in all at 2.43 Å.", "This is the lowest state found from 23 collinear starts. The list's distances and energies, per magnetic atom, are from rougher runs with fewer k-points, on the structure relaxed from parallel spins. Some spins of a parallel start turned over by themselves, so there is no relaxed parallel state to compare with. The list leaves out the state without moments, which lies at +123. The atoms that count as magnetic here are 1/3 of the Cr and all of the Fe."]}}